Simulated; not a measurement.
{"formula": "Na2ZrSi4O11", "space_group": "C2/c", "property": "elastic stiffness", "method": {"name": "r²SCAN, from the stresses under small strains with the atoms relaxed, at 0 K", "program": "dft", "known_error": "In our tests of r²SCAN on semiconductors and insulators without moments, the bulk modulus was typically 6% from the measured one (167 crystals), and the shear modulus 4%, mostly too high (57)."}, "notes": ["The remaining notes are on the crystal's structure and ground state.", "The gap in r²SCAN is typically 20 to 30% too narrow, by our tests."], "caution": "Some of these results are doubtful; see the notes after them.", "values": {"bulk_modulus_GPa": null, "shear_modulus_GPa": null, "young_modulus_GPa": null, "poisson_ratio": null, "elastically_stable": null, "elastic_constants_GPa": null, "density_g_per_cm3": 2.99}, "measured": ["Measured: density 2.97 g/cm³ (vlasovite, natural mineral, specific gravity).", "Measured: density 2.97 g/cm³ (vlasovite)."], "structure": {"cell": {"a": 11.061, "b": 10.128, "c": 8.582, "beta": 100.43}, "sites": [["Na", "4e", 0, 0.5752, 0.25], ["Na", "4e", 0, 0.8928, 0.25], ["Zr", "4c", 0.25, 0.25, 0], ["Si", "8f", 0.0503, 0.2837, 0.4279], ["Si", "8f", 0.2356, 0.0711, 0.3607], ["O", "4e", 0, 0.3402, 0.25], ["O", "8f", 0.0553, 0.2691, 0.9678], ["O", "8f", 0.1162, 0.1419, 0.4162], ["O", "8f", 0.1428, 0.4, 0.5043], ["O", "8f", 0.2102, 0.0845, 0.8528], ["O", "8f", 0.2393, 0.3665, 0.8019]], "relaxed_in": "r²SCAN", "starting_structure": "a measured one from the Crystallography Open Database"}, "ground_state": {"method": "r²SCAN", "program": "dft", "energy_above_hull_meV_per_atom": 0, "magnetic_order": "none"}, "notes_on_the_results": {"notes": ["A strain of about 1% moves atoms by up to 0.25 Å, too far for the stresses to be taken as linear in it, so there are no reliable elastic constants. The crystal is very soft along that motion, or unstable. Atoms of the site O4, counting that element's sites in the structure's order, move furthest, one of them roughly along [110], under the strain ε₅ = −1.5%, ε₆ = +1.5% (x along a and y in the plane of a and b).", "A linear fit to the stresses all the same gives, in GPa, C₁₁ = 192, C₁₂ = 48.2, C₁₃ = 45.5, C₂₂ = 172, C₂₃ = 79.1, C₃₃ = 128, C₄₄ = 23.4, C₅₅ = 56.1, C₆₆ = −19.6, C₁₅ = −8.2, C₂₅ = −16.9, C₃₅ = 15.3, C₄₆ = −42.3 (atoms relaxed under strains of about 1%, x along a and y in the plane of a and b). By those the crystal would be mechanically unstable, but such a fit can't show that it is. These numbers may be far off, and don't count as results."]}, "run_times": {"this_property": ["r²SCAN relaxation in a fixed cell for the elastic constants, 8 runs (36 atoms, 45 k-points): from 21 s (6 steps) to 68 s (9 steps) on 16 vCPUs, summing to 5.5 min."]}}